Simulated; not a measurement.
{"series": "Ions by the loss of CO from PtBrₙ(CO), in the gas", "what_changes": "the number of Br ligands, n", "about": "These values are gathered from the members' own records, and the series may have further members that aren't given here. A pair of members is compared in the methods that have both. The methods disagree on it if two put it in opposite orders, each by more than any stated margin, and it's otherwise too close to tell if one is within that margin. Signs are counted likewise. A percentage is null where the mean size is within the margin. Agreement between methods doesn't show that they're right.", "quantities": [{"quantity": "the threshold at 0 K of dissociative ionisation, in eV", "methods_and_checks": ["A threshold is the least energy that an electron has to bring for the parts at rest, with no barrier or resonance calculated, and a negative one means that the step gives out energy. Single points in PySCF, in a triple-zeta basis with diffuse functions (quadruple zeta for CCSD(T)), on ωB97X-D3(BJ) structures, with a shared spin–orbit shift and, unless the value is vertical, zero-point energy. A member may never have been made. Each ion has the lowest form that any start reached. Other isomers weren't searched for, and may lie lower. The check that follows covers only the members that are marked as within it. On 16 measured thresholds of dissociative ionisation (of halomethanes, three hydrides and three carbonyls), ωB97M-V is off by a mean of 0.25 eV (2.1%), which passes the limit of 3% that was set beforehand, as do its trends."], "members": [{"member": "e⁻ + Pt(CO) → Pt⁺ + CO + 2 e⁻", "note": "ωB97M-V is 0.53 eV from CCSD(T) for this value, so the main value is unsure. CCSD(T) is unsure, since its triples move it by 0.60 eV for this value. Its own record has more doubts.", "ωB97M-V": 11.19, "PBE0-D3(BJ)": 11.95, "r²SCAN-D4": 12.52, "B2GP-PLYP-D3(BJ)": 11.97, "CCSD(T)": 11.73}, {"member": "e⁻ + PtBr(CO) → PtBr⁺ + CO + 2 e⁻", "ωB97M-V": 11.71, "PBE0-D3(BJ)": 12.0, "r²SCAN-D4": 12.14, "B2GP-PLYP-D3(BJ)": 12.0, "CCSD(T)": 11.82}, {"member": "e⁻ + PtBr2(CO) → PtBr2⁺ + CO + 2 e⁻", "note": "The methods disagree on the spin of PtBr2⁺: the quartet is lower in PBE0-D3(BJ) and r²SCAN-D4, by up to 0.10 eV. The relaxed PtBr2⁺ is taken as the doublet in every method.", "ωB97M-V": 11.64, "PBE0-D3(BJ)": 11.8, "r²SCAN-D4": 11.84, "B2GP-PLYP-D3(BJ)": 11.75, "CCSD(T)": 11.66}], "agreement": {"margin": 0.05, "all methods": {"on_each_member's_sign": {"agree": 3, "disagree": 0}, "on_each_pair's_order": {"agree": 1, "disagree": 2}}, "PBE0-D3(BJ) against ωB97M-V": {"on_each_member's_sign": {"agree": 3, "disagree": 0}, "on_each_pair's_order": {"agree": 1, "disagree": 1, "too_close_to_tell": 1}, "mean_difference": 0.403, "mean_absolute_difference_as_percent_of_the_mean_size": 3.5, "mean_absolute_difference_in_changes_between_members_as_percent_of_their_mean_size": 115.4}, "r²SCAN-D4 against ωB97M-V": {"on_each_member's_sign": {"agree": 3, "disagree": 0}, "on_each_pair's_order": {"agree": 1, "disagree": 2}, "mean_difference": 0.653, "mean_absolute_difference_as_percent_of_the_mean_size": 5.7, "mean_absolute_difference_in_changes_between_members_as_percent_of_their_mean_size": 217.3}, "B2GP-PLYP-D3(BJ) against ωB97M-V": {"on_each_member's_sign": {"agree": 3, "disagree": 0}, "on_each_pair's_order": {"agree": 1, "disagree": 1, "too_close_to_tell": 1}, "mean_difference": 0.393, "mean_absolute_difference_as_percent_of_the_mean_size": 3.4, "mean_absolute_difference_in_changes_between_members_as_percent_of_their_mean_size": 128.8}, "CCSD(T) against ωB97M-V": {"on_each_member's_sign": {"agree": 3, "disagree": 0}, "on_each_pair's_order": {"agree": 2, "disagree": 1}, "mean_difference": 0.223, "mean_absolute_difference_as_percent_of_the_mean_size": 1.9, "mean_absolute_difference_in_changes_between_members_as_percent_of_their_mean_size": 100.0}}}, {"quantity": "the threshold at 0 K of dissociative attachment, with the electron on what remains, in eV", "methods_and_checks": ["A threshold is the least energy that an electron has to bring for the parts at rest, with no barrier or resonance calculated, and a negative one means that the step gives out energy. Single points in PySCF, in a triple-zeta basis with diffuse functions (quadruple zeta for CCSD(T)), on ωB97X-D3(BJ) structures, with a shared spin–orbit shift and, unless the value is vertical, zero-point energy. A member may never have been made. Each ion has the lowest form that any start reached. Other isomers weren't searched for, and may lie lower. Thresholds of attachment aren't checked against measurements."], "members": [{"member": "e⁻ + Pt(CO) → Pt⁻ + CO", "note": "The spin–orbit shift, which is only rough for a transition metal's ions, is 0.35 eV for this value.", "ωB97M-V": 0.79, "PBE0-D3(BJ)": 1.06, "r²SCAN-D4": 1.25, "B2GP-PLYP-D3(BJ)": 1.07, "CCSD(T)": 0.74}, {"member": "e⁻ + PtBr(CO) → PtBr⁻ + CO", "note": "The spin–orbit shift, which is only rough for a transition metal's ions, is 0.32 eV for this value.", "ωB97M-V": 0.34, "PBE0-D3(BJ)": 0.6, "r²SCAN-D4": 0.68, "B2GP-PLYP-D3(BJ)": 0.32, "CCSD(T)": 0.09}, {"member": "e⁻ + PtBr2(CO) → PtBr2⁻ + CO", "ωB97M-V": -2.14, "PBE0-D3(BJ)": -1.64, "r²SCAN-D4": -1.43, "B2GP-PLYP-D3(BJ)": -1.7, "CCSD(T)": -2.01}], "agreement": {"margin": 0.05, "all methods": {"on_each_member's_sign": {"agree": 3, "disagree": 0}, "on_each_pair's_order": {"agree": 3, "disagree": 0}}, "PBE0-D3(BJ) against ωB97M-V": {"on_each_member's_sign": {"agree": 3, "disagree": 0}, "on_each_pair's_order": {"agree": 3, "disagree": 0}, "mean_difference": 0.343, "mean_absolute_difference_as_percent_of_the_mean_size": 31.5, "mean_absolute_difference_in_changes_between_members_as_percent_of_their_mean_size": 8.2}, "r²SCAN-D4 against ωB97M-V": {"on_each_member's_sign": {"agree": 3, "disagree": 0}, "on_each_pair's_order": {"agree": 3, "disagree": 0}, "mean_difference": 0.503, "mean_absolute_difference_as_percent_of_the_mean_size": 46.2, "mean_absolute_difference_in_changes_between_members_as_percent_of_their_mean_size": 12.6}, "B2GP-PLYP-D3(BJ) against ωB97M-V": {"on_each_member's_sign": {"agree": 3, "disagree": 0}, "on_each_pair's_order": {"agree": 3, "disagree": 0}, "mean_difference": 0.233, "mean_absolute_difference_as_percent_of_the_mean_size": 22.6, "mean_absolute_difference_in_changes_between_members_as_percent_of_their_mean_size": 15.7}, "CCSD(T) against ωB97M-V": {"on_each_member's_sign": {"agree": 3, "disagree": 0}, "on_each_pair's_order": {"agree": 3, "disagree": 0}, "mean_difference": -0.0567, "mean_absolute_difference_as_percent_of_the_mean_size": 13.1, "mean_absolute_difference_in_changes_between_members_as_percent_of_their_mean_size": 13.0}}}]}